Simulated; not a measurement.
{"material": "amorphous Co₄₉Fe₂₃Ta₁₅Nb₁₃", "nominal_atomic_percent": {"Co": 49.0, "Fe": 23.0, "Nb": 13.0, "Ta": 15.0}, "how_its_cells_were_made": "The learned potential PET-OMat-S 1.0 cooled 4 melts of about 100 atoms (starting temperature 1900 to 2200 K) at 15 to 47 K/ps, with its pressure corrected to DFT's, to 45% of their starting temperature, and then to 300 K in a few ps. VASP, in r²SCAN at one k-point, with collinear spin from a ferromagnetic start, then relaxed each glass's atoms and volume at 0 K. So fast a quench leaves more disorder than a real glass has, and the composition may really crystallise or unmix.", "cell": "Number 1 of 4. One cell's values scatter about the glass's.", "atoms_in_the_cell": {"Co": 48, "Fe": 23, "Nb": 13, "Ta": 15}, "structure": {"method": "A learned potential's quench, relaxed in r²SCAN by VASP.", "cubic_cell_side_angstrom": 10.899, "positions_angstrom": {"Co": [[0.77, 2.18, 1.51], [8.21, 10.52, 1.34], [0.92, 2.92, 10.08], [0.85, 1.44, 3.94], [5.73, 8.4, 2.8], [9.72, 9.32, 5.7], [1.77, 3.93, 3.0], [10.7, 10.0, 3.66], [4.99, 8.96, 7.93], [0.3, 2.24, 6.12], [6.91, 0.77, 4.79], [3.21, 5.67, 4.07], [8.78, 5.4, 4.47], [3.63, 10.28, 1.8], [1.67, 9.44, 0.32], [6.03, 8.33, 10.21], [7.58, 8.08, 0.96], [3.98, 0.67, 8.48], [4.91, 2.12, 4.83], [7.92, 2.01, 2.69], [7.09, 5.09, 6.45], [0.76, 8.58, 7.09], [4.5, 6.74, 6.65], [5.79, 1.26, 2.53], [4.67, 4.37, 10.8], [0.33, 4.56, 5.1], [2.92, 0.95, 5.62], [0.33, 6.71, 0.44], [5.68, 8.55, 5.53], [5.79, 2.41, 9.3], [8.14, 1.26, 8.81], [7.43, 1.36, 0.12], [9.02, 5.76, 7.97], [0.86, 10.64, 5.83], [5.99, 10.05, 1.01], [2.3, 7.37, 10.48], [1.86, 10.13, 8.58], [3.01, 4.96, 7.66], [4.42, 6.65, 9.82], [2.31, 0.9, 10.71], [6.11, 10.83, 9.13], [1.1, 8.27, 4.74], [6.85, 5.9, 10.16], [5.1, 0.13, 6.52], [4.05, 8.05, 1.19], [7.92, 7.49, 5.62], [3.69, 7.99, 3.92], [9.73, 7.86, 3.91]], "Fe": [[9.85, 0.82, 2.31], [10.09, 2.55, 8.65], [6.68, 3.48, 0.74], [10.3, 4.83, 9.78], [7.2, 3.26, 4.69], [4.13, 2.56, 7.13], [3.33, 3.0, 9.34], [2.74, 3.31, 0.78], [4.9, 4.35, 5.7], [0.79, 4.26, 7.6], [2.25, 10.19, 3.93], [9.38, 2.85, 0.53], [0.47, 4.44, 1.04], [8.98, 7.1, 9.96], [1.17, 10.82, 1.92], [2.79, 7.59, 8.25], [7.47, 4.43, 2.73], [0.6, 6.47, 8.51], [9.26, 8.23, 7.77], [2.12, 5.11, 9.9], [7.89, 6.99, 2.96], [1.81, 8.27, 2.38], [2.14, 6.45, 6.04]], "Nb": [[1.62, 1.56, 7.99], [10.08, 0.01, 7.71], [10.56, 0.5, 10.56], [4.8, 3.77, 2.85], [3.05, 1.64, 2.82], [7.89, 3.92, 9.33], [5.96, 6.21, 4.39], [10.39, 6.61, 6.06], [8.22, 9.68, 9.78], [6.82, 7.31, 7.97], [4.71, 1.45, 0.31], [3.9, 9.6, 10.08], [7.8, 9.67, 3.61]], "Ta": [[2.87, 5.84, 1.54], [6.68, 2.17, 6.95], [5.38, 4.7, 8.29], [10.01, 3.39, 3.3], [9.34, 0.97, 5.01], [2.52, 3.45, 5.32], [5.8, 6.18, 1.39], [4.85, 10.44, 4.08], [3.12, 9.25, 6.23], [7.42, 10.03, 6.71], [9.98, 8.69, 1.43], [8.88, 5.55, 1.07], [0.33, 6.12, 3.14], [0.1, 8.73, 9.56], [9.23, 3.68, 6.4]]}}, "density": {"method": "The volume that VASP's r²SCAN gave after the learned potential's quench.", "known_error": "Against 31 measured amorphous metals it was 3% high on average, and its root-mean-square error in a change was 9%.", "g_per_cm3": 10.3}}